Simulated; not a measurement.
{"property": "formation energy and charge levels of a defect in a 2D semiconductor or insulator", "host": "monolayer InSe (GaSe type)", "formula": "InSe", "defect": "an adatom of Li", "symbol": "Li_ad", "series": ["Adatoms on monolayer InSe, with what is put in changing", "Monolayers with Li as an adatom, with the host changing"], "method": "Plane-wave PAW DFT in our DFT code, on a free-standing monolayer that repeats only in its plane, with no symmetry and no vibrations. r²SCAN+rVV10 made 90 rough relaxations in a cell of 36 sites at one k-point, from different sites, remade bonds, random moves and net spins, and from the lowest neutral shapes among 120 relaxations in the learned potential PET-MAD and in another. r²SCAN+rVV10 relaxed the lowest few at each charge in the main cell of 144 sites at Γ, and HSE06, which has no dispersion here, relaxed the lowest few of those, and each charge's shape at the next. r²SCAN+rVV10 also tried HSE06's lowest. rev-vdW-DF2 relaxed only r²SCAN+rVV10's lowest, or failing that HSE06's. Each of these three functionals has its own lattice, which is held. Forces were brought under 0.025 eV/Å. The charges from −2 to +2 were tried. The screened hybrid is a single point on HSE06's structure. It is r²SCAN with a share of exact exchange that follows the sheet's calculated screening, from 14% at short range to 100% at long range. Spin–orbit coupling is only in the values that name it, which are single points with any moment along the normal. Each listed charge's lowest state in the main cell was tested by our DFT code's search for lower electronic states. A charged cell is corrected to a lone defect by our own form of the dielectric-slab correction (after Komsa and others, Phys. Rev. X 4, 031044), with r²SCAN+rVV10's static polarisabilities and the far atoms' potentials.", "lab_check_and_known_error": "This kind missed its lab check for levels, sites and ionisation energies, and passed it for the type of doping. The levels were measured by tunnelling in Mo and W dichalcogenides on substrates, while these sheets are free, and are themselves uncertain by 0.1 to 0.35 eV. With spin–orbit shifts added, HSE06's one-electron levels missed 21 measured depths by 0.30 eV on average (14% of the gap, against a mark of 10%), mostly by being shallower, and ordered 87% of clearly different pairs rightly. Its charge transition levels missed 12 by 0.29 eV (15%), the screened hybrid's by 0.27 (14%), and both ordered only 55% rightly. HSE06 had the measured type of doping in 24 of 26 cases, and the site, shape or spin in 10 of 14, some of them measured on thicker crystals, and two hosts' ionisation energies missed by 3% on average. Before doubtful measurements were set aside those were 25 of 29, 10 of 15 and, for three hosts, 6%. No formation energy was checked against a measurement. In r²SCAN+rVV10, and mostly in Mo and W dichalcogenides, a cell about twice as large moved formation energies and levels by 0.02 eV on average (under 1% of the mean energy or gap), though a shallow carrier's can move by 0.2. In that functional VASP repeated 49 formation energies to 0.02 eV on average (0.7% of their mean size), and 99 levels to under 0.01 eV (0.3% of the gap). In 59 cases from across this kind, a search with three times the starts found an HSE06 state that was over 0.1 eV lower (4% of a typical gap) at 10 of 195 charges, by up to 0.85 eV, though at none in a Mo or W dichalcogenide.", "definitions": "A defect counts as named while its guests stay near their sites and no other atom leaves its own by most of a bond. Other defects of the same atoms, such as swaps, weren't searched in full. Charge transition levels are thermodynamic, between the lowest shapes and spins found at each charge, and include the weakly screened energy of charging a sheet in vacuum. Of the band gaps, only the screened hybrid's and G₀W₀'s have that energy too, so a level just beyond another method's edge (a negative depth) can be inside a free sheet's gap. The screened hybrid's depths can be a few tenths of an eV too large, as its gap is mostly wider than G₀W₀'s and lacks spin–orbit coupling. A substrate or a dielectric would narrow the gap, and make donors and acceptors shallower. A carrier spreads over the cell if its mean weight on the outer half of the atoms is over 60% of that on all. A charge that is only such a carrier isn't counted, and a method that doesn't hold a charge has no value for its levels. A defect that is positive at mid-gap acts as a donor, and one that is negative as an acceptor, while a neutral one may still be a deep trap. There two charges are given where a level lies within 0.1 eV, and a neutral defect's spread carrier counts as given up. The screening length is 2π times the in-plane polarisability. One-electron levels are Kohn–Sham eigenvalues above that method's valence band, aligned by the far atoms with no charge correction. They're among the ten bands on either side of the last filled one, less those that spread over the cell. Without spin or spin–orbit coupling each holds two electrons. HSE06's solid reservoirs have r²SCAN+rVV10's cells, which are scaled to its own minimum unless they hold layers, chains or molecules. In a limit that is rich in one of the host's elements, the monolayer sets the other's, and no further compound is considered. A method in which the monolayer is unstable against its elements has no such limits. Heights count from the bent sheet, and nearest atoms are in Å from the defect's middle, with z along the normal. Moments are Hirshfeld's. A small v is a vacancy.", "notes": ["At the charge +2, r²SCAN+rVV10 didn't hold a further hole at the defect.", "At the charge -2, r²SCAN+rVV10 didn't hold a further electron at the defect."], "host_values": {"lattice_constants_Å": {"HSE06": [4.039], "r²SCAN+rVV10": [4.007], "rev-vdW-DF2": [4.049]}, "bonds_in_HSE06_Å": {"In–Se": [2.65], "In–In": [2.8]}, "band_gap_eV": {"HSE06": 2.27, "screened hybrid": 3.18, "r²SCAN+rVV10": 2.07, "rev-vdW-DF2": 1.46, "r²SCAN+rVV10 with spin–orbit coupling": 2.05, "G₀W₀ from r²SCAN, on HSE06's structure": 3.02}, "valence_band_from_the_vacuum_eV": {"HSE06": -6.43, "screened hybrid": -6.95, "r²SCAN+rVV10": -6.27, "rev-vdW-DF2": -6.16, "r²SCAN+rVV10 with spin–orbit coupling": -6.24}, "static_screening_length_in_r²SCAN+rVV10_Å": 40.1, "carriers_trapped_by_the_perfect_sheet": {"about": "In the same cells and methods, the sheet with no defect was searched for a pair of holes or of electrons that traps itself, from joined atoms and broken bonds, and in HSE06 for a single carrier, from a few distortions. A positive depth means that they are lower trapped than in the band, and a negative one that the state is metastable. No barrier to trapping was calculated, and none of this was checked against a measurement.", "states": [{"carriers": "a hole", "structure_in_HSE06": "No bond is made or broken. The largest moment is 0.09 μB, on Se.", "transition": "(+1/0)", "above_the_valence_band_eV": {"HSE06": -0.24, "screened hybrid": 0.2}}, {"carriers": "two holes", "structure_in_HSE06": "One In lies 1.09 Å outwards from a site of In, with 3 Se at 2.52 Å. One In lies 1.09 Å outwards from a site of In, with 3 Se at 2.52 Å. Those two sites are 2.80 Å apart, one above the other.", "transition": "(+2/0)", "above_the_valence_band_eV": {"HSE06": -0.41, "screened hybrid": -0.05, "r²SCAN+rVV10": -0.74}}]}, "formation_energy_eV_per_formula_unit": {"HSE06": -1.29, "r²SCAN+rVV10": -1.2, "rev-vdW-DF2": -0.89}}, "formation_energy_when_neutral_eV": {"caution": "Some of these results are doubtful; see the notes after them.", "from bcc Li": {"HSE06": -0.14, "r²SCAN+rVV10": -0.2, "rev-vdW-DF2": -0.57}, "notes_on_the_results": {"caution": ["A carrier spreads over the cell, so this value depends on the cell's size. In r²SCAN+rVV10 it moves by +0.33 eV from Γ to the zone's boundary."]}}, "energy_released_as_the_free_neutral_atom_joins_the_sheet_eV": {"HSE06": 1.7, "r²SCAN+rVV10": 1.82, "rev-vdW-DF2": 2.13}, "charge_with_the_Fermi_level_at_mid_gap": {"HSE06": "+1", "screened hybrid": "+1", "r²SCAN+rVV10": "+1", "rev-vdW-DF2": "+1"}, "charges_stable_within_the_gap": {"HSE06": [1, 0], "screened hybrid": [1, 0, -1]}, "charge_transition_levels": [{"transition": "(+1/0)", "caution": "Some of these results are doubtful; see the notes after them.", "from_the_vacuum_eV": {"HSE06": -4.54, "screened hybrid": -4.5, "r²SCAN+rVV10": -4.56, "rev-vdW-DF2": -5.04, "r²SCAN+rVV10 with spin–orbit coupling": -4.55}, "above_the_valence_band_eV": {"HSE06": 1.89, "screened hybrid": 2.44, "r²SCAN+rVV10": 1.71, "rev-vdW-DF2": 1.11, "r²SCAN+rVV10 with spin–orbit coupling": 1.69}, "below_the_conduction_band_eV": {"HSE06": 0.38, "screened hybrid": 0.73, "r²SCAN+rVV10": 0.36, "rev-vdW-DF2": 0.35, "r²SCAN+rVV10 with spin–orbit coupling": 0.36}, "notes_on_the_results": {"caution": ["A carrier spreads over the cell, so this is a shallow, band-like level whose depth is mostly set by the cell's size, above all in the screened hybrid. In r²SCAN+rVV10 it moves by +0.33 eV from Γ to the zone's boundary."]}}, {"transition": "(0/-1)", "caution": "Some of these results are doubtful; see the notes after them.", "from_the_vacuum_eV": {"HSE06": -3.9, "screened hybrid": -4.01, "r²SCAN+rVV10": -3.95, "rev-vdW-DF2": -3.9, "r²SCAN+rVV10 with spin–orbit coupling": -3.95}, "above_the_valence_band_eV": {"HSE06": 2.54, "screened hybrid": 2.94, "r²SCAN+rVV10": 2.32, "rev-vdW-DF2": 2.26, "r²SCAN+rVV10 with spin–orbit coupling": 2.29}, "below_the_conduction_band_eV": {"HSE06": -0.27, "screened hybrid": 0.24, "r²SCAN+rVV10": -0.25, "rev-vdW-DF2": -0.8, "r²SCAN+rVV10 with spin–orbit coupling": -0.25}, "notes_on_the_results": {"caution": ["A carrier spreads over the cell at one of the two charges, so this value depends on the cell's size. In r²SCAN+rVV10 it moves by -0.31 eV from Γ to the zone's boundary."]}}], "agreement_of_the_methods": "HSE06, r²SCAN+rVV10 and rev-vdW-DF2 agree on the sign of the formation energy from the elements, and span 0.43 eV, or 75% of the largest. HSE06, screened hybrid, r²SCAN+rVV10 and rev-vdW-DF2 agree on its charge at mid-gap. From the vacuum, the 4 functionals' (+1/0) levels span 0.54 eV, or 24% of HSE06's gap. From the vacuum, the 4 functionals' (0/-1) levels span 0.11 eV, or 5% of HSE06's gap.", "states": [{"charge": 1, "method": "HSE06", "net_spin_μB": 0, "structure": "One Li lies 1.23 Å beyond the sheet's outer plane of atoms, in a hollow, with 3 Se at 2.60 Å.", "Bader_charges_e": ["Li +0.91"], "one_electron_levels_in_the_gap_eV": {"HSE06": [], "r²SCAN+rVV10 with spin–orbit coupling": []}, "charge_correction_eV": 0.74, "nearest_atoms": ["Li 0.00 0.00 3.79", "Se 0.00 -2.28 2.55", "Se 1.98 1.14 2.55", "Se -1.98 1.14 2.55", "In 0.00 2.39 1.25", "In -2.07 -1.19 1.25", "In 2.07 -1.20 1.25"], "next_states_found": [{"higher_by_eV": {"HSE06": 0.07}, "net_spin_μB": 0, "structure": "One Li lies 1.41 Å beyond the sheet's outer plane of atoms, in line with a site of In along the normal, with 3 Se at 2.65 Å and 1 In at 2.94 Å."}]}, {"charge": 0, "method": "HSE06", "net_spin_μB": 1, "structure": "One Li lies 1.17 Å beyond the sheet's outer plane of atoms, in a hollow, with 3 Se at 2.58 Å.", "Bader_charges_e": ["Li +0.90"], "electrons_spread_over_the_cell": 1, "one_electron_levels_in_the_gap_eV": {"HSE06": [], "r²SCAN+rVV10 with spin–orbit coupling": []}, "nearest_atoms": ["Li 0.00 0.00 3.72", "Se 1.98 1.14 2.54", "Se -1.98 1.14 2.54", "Se 0.00 -2.29 2.54", "In -2.07 -1.20 1.24", "In 2.08 -1.20 1.25", "In 0.00 2.39 1.24"], "next_states_found": [{"higher_by_eV": {"HSE06": 0.07}, "net_spin_μB": 1, "structure": "One Li lies 1.37 Å beyond the sheet's outer plane of atoms, in line with a site of In along the normal, with 3 Se at 2.63 Å and 1 In at 2.90 Å."}]}, {"charge": -1, "method": "HSE06", "net_spin_μB": 0, "structure": "One In lies 0.61 Å from the sheet's middle plane, in a hollow, with 3 In at 2.78 and 3.16 (×2) Å, 2 Se at 2.89 Å and 1 Li at 3.06 Å. One Li lies 1.83 Å outwards and 0.17 Å sideways from a site of In, with 3 Se at 2.44 and 2.54 (×2) Å and 1 In at 3.06 Å. From it, that site's other neighbours are 1 In at 4.74 Å.", "Bader_charges_e": ["In +0.32", "Li +0.88"], "one_electron_levels_in_the_gap_eV": {"HSE06": ["0.04 (×2): filled, 66% on Se, 34% on In", "0.07: filled, 66% on Se, 33% on In", "1.36: filled, 60% on In, 39% on Se"], "r²SCAN+rVV10 with spin–orbit coupling": ["0.05 (×4): filled", "0.09 (×2): filled", "1.28 (×2): filled"]}, "charge_correction_eV": 0.65, "nearest_atoms": ["In -0.88 0.50 0.61", "Li 0.51 -0.30 3.21", "Se 2.60 -1.50 2.86", "Se 0.32 2.18 2.63", "Se -1.72 -1.37 2.63", "In 0.67 -0.39 -1.53", "In -1.74 3.43 1.45", "In -3.84 -0.21 1.45", "In -3.61 -0.22 -1.35", "In -1.62 3.25 -1.35", "Se 0.36 2.14 -2.70", "Se -1.67 -1.38 -2.70", "Se -3.74 2.16 2.68", "In 4.32 -0.26 1.38", "In 2.38 -3.61 1.38", "In 2.36 3.26 1.37", "In -1.65 -3.67 1.37"], "next_states_found": [{"higher_by_eV": {"HSE06": 0.05}, "net_spin_μB": 0, "structure": "One Li lies 1.33 Å beyond the sheet's outer plane of atoms, in a hollow, with 3 Se at 2.43, 2.49 and 2.64 Å and 1 In at 3.24 Å. Of the host's atoms, these have drawn together: In–In from 4.04 to 2.89 Å. Of the host's atoms, these have drawn apart: In–Se from 2.65 to 3.35 Å and In–Se from 2.65 to 3.66 Å."}]}], "lowest_neutral_shapes_of_the_search": [{"method": "r²SCAN+rVV10, roughly, in the small cell", "above_the_lowest_eV": 0.0, "net_spin_μB": 1, "structure": "One Li lies 1.27 Å beyond the sheet's outer plane of atoms, in a hollow, with 3 Se at 2.55, 2.58 and 2.60 Å."}, {"method": "r²SCAN+rVV10, roughly, in the small cell", "above_the_lowest_eV": 0.14, "net_spin_μB": 1, "structure": "One Li lies 1.34 Å beyond the sheet's outer plane of atoms, in line with a site of In along the normal, with 3 Se at 2.53, 2.62 and 2.65 Å and 1 In at 2.96 Å."}, {"method": "r²SCAN+rVV10, roughly, in the small cell", "above_the_lowest_eV": 0.18, "net_spin_μB": 1, "structure": "One Li lies 1.40 Å beyond the sheet's outer plane of atoms, in line with a site of In along the normal, with 3 Se at 2.60 and 2.63 (×2) Å and 1 In at 2.92 Å."}], "run_times": ["r²SCAN+rVV10 single point in our DFT code (36 atoms): 12 s on 4 vCPUs (AMD EPYC).", "r²SCAN+rVV10 rough relaxations of the search, up to eight in turn, in our DFT code, 17 runs (37 atoms): 103 to 6,338 s each on 4 vCPUs (AMD EPYC, Intel Xeon).", "relaxations with a learned potential, and not DFT (37 atoms): 6 s on one shared H100.", "relaxations with the learned potential PET-MAD, and not DFT (37 atoms): 183 s on 16 vCPUs (AMD EPYC).", "r²SCAN+rVV10 single point in our DFT code, 5 runs (144 to 145 atoms): 79 to 421 s each on 16 vCPUs (AMD EPYC, Intel Xeon).", "r²SCAN+rVV10 relaxation in our DFT code, 13 runs (145 atoms): 98 to 3,312 s each on 16 vCPUs (AMD EPYC, Intel Xeon).", "r²SCAN+rVV10 relaxation in our DFT code, in which at least one calculation stopped for want of memory, 2 runs (145 atoms): 602 to 836 s each on 16 vCPUs (Intel Xeon).", "r²SCAN+rVV10 relaxation in our DFT code, 2 runs (145 atoms): 25 s each on one H100.", "HSE06 single point in our DFT code (144 atoms): 15 s on one H200.", "HSE06 relaxation in our DFT code, 11 runs (145 atoms): 16 to 53 s each on one H100.", "HSE06 search for a lower electronic state in our DFT code, 6 runs (145 atoms): 52 to 66 s each on one H100.", "r²SCAN+rVV10 search for a lower electronic state in our DFT code, 3 runs (145 atoms): 337 to 507 s each on 16 vCPUs (Intel Xeon).", "screened hybrid single point in our DFT code (144 atoms): 53 s on one H200.", "screened hybrid single point with a search for a lower electronic state in our DFT code, 3 runs (145 atoms): 84 to 184 s each on one H100.", "rev-vdW-DF2 single point in our DFT code (144 atoms): 48 s on 16 vCPUs (AMD EPYC).", "rev-vdW-DF2 relaxation with a search for a lower electronic state in our DFT code, 3 runs (145 atoms): 227 to 471 s each on 16 vCPUs (AMD EPYC, AMD EPYC 9755, Intel Xeon).", "r²SCAN+rVV10 spin–orbit single point in our DFT code (144 atoms): 18 s on one H200.", "r²SCAN+rVV10 spin–orbit single point with a search for a lower electronic state in our DFT code, 3 runs (145 atoms): 21 to 52 s each on one H100.", "r²SCAN+rVV10 search for a lower electronic state in our DFT code, in which at least one calculation stopped for want of memory, 2 runs (145 atoms): 144 to 390 s each on 16 vCPUs (AMD EPYC, Intel Xeon).", "r²SCAN+rVV10 search for a lower electronic state in our DFT code, 2 runs (145 atoms): 19 to 20 s each on one H100."]}